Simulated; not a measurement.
{"formula": "CuRhSe4", "space_group": "P2/m", "property": "relaxed structure and formation energy", "method": {"name": "r²SCAN", "program": "dft", "known_error": "On compounds other than oxides and halides in our tests, it missed measured formation enthalpies by 0.06 eV per atom and volumes by 1.6% on average. Its competing phases and elements may have used any of our builds. Put on one zero, their energies agreed within 0.13 meV per atom in nine of ten, but about one magnetic run in fifty ended in another state."}, "notes": ["A learned potential took the relaxation's first steps, and DFT finished it. No distortion of lower symmetry was looked for, except any that an order of spins or orbitals brings, so the crystal may be unstable against one.", "The hull is built from a list of measured and predicted phases of these elements, in the same method. Most of those were relaxed by a learned potential and then loosely by DFT, which in a few left the potential's cell as it was.", "In our tests the cohesive energies of 22 transition metals missed by 0.4 eV per atom on average, and a compound carries its elements' errors in proportion.", "The states at the Fermi level are averaged over about 0.1 eV.", "A label such as Se1 counts that element's sites, in the structure's order.", "The formation energy is relative to fcc Cu, fcc Rh and trigonal Se.", "Our list of phases has no other structure of this formula, so none was compared.", "r²SCAN puts Cu's and Ag's filled d levels too high, so such a compound's gap is typically 0.6 to 1.1 eV too narrow, and can close."], "structure": {"cell": {"a": 4.967, "b": 3.635, "c": 6.876, "beta": 92.32}, "sites": [["Cu", "1a", 0, 0, 0], ["Rh", "1f", 0, 0.5, 0.5], ["Se", "2m", 0.3007, 0, 0.3898], ["Se", "2n", 0.1998, 0.5, 0.8371]], "relaxed_in": "r²SCAN", "before_relaxation": {"source": "a calculated one from the Alexandria database", "space_group": "P2/m", "cell": {"a": 4.954, "b": 3.696, "c": 6.91, "beta": 91.59}, "sites": [["Cu", "1a", 0, 0, 0], ["Rh", "1f", 0, 0.5, 0.5], ["Se", "2m", 0.3003, 0, 0.3879], ["Se", "2n", 0.2019, 0.5, 0.8354]]}}, "values": {"formation_energy_eV_per_atom": -0.341, "energy_above_hull_meV_per_atom": 7, "cohesive_energy_eV_per_atom": 3.58, "band_gap_eV": 0.0, "states_at_fermi_level_per_eV_per_atom": 0.11, "unenhanced_sommerfeld_coefficient_mJ_per_K2_per_mol_of_atoms": 0.26, "density_g_per_cm3": 6.46, "volume_Å3_per_atom": 20.67, "magnetic_order": "none", "dimensions_of_bonding": 3, "is_polar": false, "nearest_neighbours_Å": {"Cu–Se": 2.37, "Se–Se": 2.44, "Rh–Se": 2.48}, "neighbours": {"Cu": "6 Se (4 at 2.37 and 2 at 3.01 Å)", "Rh": "6 Se (2 at 2.48 and 4 at 2.49 Å) [RhSe₆ octahedron, angles 86 to 94°]", "Se1": "1 Se at 2.44 Å, 2 Rh at 2.49 Å and 1 Cu at 3.01 Å", "Se2": "2 Cu at 2.37 Å and 1 Rh at 2.48 Å"}, "shortest_distances_of_other_pairs_Å": {"Cu–Cu": 3.63, "Rh–Rh": 3.63, "Cu–Rh": 3.89}, "lowest_mixture_of_other_formulas": [{"formula": "Rh3Se8", "space_group": "R-3", "share_of_atoms": 0.611, "formation_energy_eV_per_atom": -0.457, "structure_is_from": "the Materials Project"}, {"formula": "CuSe", "space_group": "P-3m1", "share_of_atoms": 0.333, "formation_energy_eV_per_atom": -0.203, "structure_is_from": "our own calculations"}, {"formula": "Se", "share_of_atoms": 0.056}], "energy_above_that_mixture_meV_per_atom": 7}, "notes_on_the_results": {"notes": ["Through its 6 Se, Cu shares edges with 2 Cu and 4 Rh. Through its 6 Se, Rh shares edges with 4 Cu and 2 Rh.", "The relaxed crystal is itself among the listed phases, one from Alexandria.", "No lower state came from starting with parallel spins.", "It has no gap, as the valence and conduction bands overlap, by at least 0.22 eV."]}, "run_times": {"relaxation_and_ground_state": ["The learned potential PET-MAD, first guess at the structure, which DFT may not use (6 atoms): 15 s on 4 vCPUs (AMD EPYC).", "r²SCAN single point, 5 runs (6 atoms): from 8 s (80 k-points, spin-polarised) to 25 s (240 k-points, spin-polarised, light settings) on 4 vCPUs (Intel Xeon), summing to 92 s.", "r²SCAN relaxation (6 atoms, 320 k-points, 7 steps): 15 s on 4 vCPUs (AMD EPYC 9R45).", "r²SCAN single point with band energies, 3 runs (6 atoms, 360 k-points): from 6 s (bands at 30 k-points) to 40 s (bands at 1,655 k-points) on 4 vCPUs, summing to 75 s.", "r²SCAN single point with band energies (6 atoms, 360 k-points, bands at 30 k-points): 6 s on 16 vCPUs (AMD EPYC).", "Together these used 15 vCPU-minutes."]}}